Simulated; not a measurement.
{"formula": "Ag6Ge2O7", "space_group": "P2_1", "property": "band gap", "method": {"name": "HSE06, without phonons or spin–orbit coupling, but for the values that name the coupling", "program": "dft", "known_error": "In our tests on 80 compounds of Cu or Ag, HSE06 missed the measured gap by 0.35 eV on average, and was usually too narrow."}, "notes": ["Coordinates of k are in the reciprocal axes of the conventional cell."], "structure": {"cell": {"a": 5.397, "b": 10.104, "c": 15.996, "beta": 89.58}, "sites": [["Ag", "2a", 0.1785, 0, 0.4241], ["Ag", "2a", 0.2716, 0.8096, 0.5844], ["Ag", "2a", 0.2798, 0.5068, 0.178], ["Ag", "2a", 0.2787, 0.0493, 0.2055], ["Ag", "2a", 0.2582, 0.3035, 0.8479], ["Ag", "2a", 0.2795, 0.0194, 0.9234], ["Ag", "2a", 0.2974, 0.8484, 0.0734], ["Ag", "2a", 0.2802, 0.0207, 0.6958], ["Ag", "2a", 0.3023, 0.2921, 0.0511], ["Ag", "2a", 0.2981, 0.3018, 0.3123], ["Ag", "2a", 0.2982, 0.2495, 0.5143], ["Ag", "2a", 0.3089, 0.5159, 0.6735], ["Ge", "2a", 0.2234, 0.7596, 0.8045], ["Ge", "2a", 0.2294, 0.5756, 0.9702], ["Ge", "2a", 0.2446, 0.5551, 0.4351], ["Ge", "2a", 0.289, 0.772, 0.2957], ["O", "2a", 0.0825, 0.8715, 0.2412], ["O", "2a", 0.0907, 0.677, 0.8917], ["O", "2a", 0.107, 0.6891, 0.7137], ["O", "2a", 0.1165, 0.6455, 0.3494], ["O", "2a", 0.1221, 0.6177, 0.528], ["O", "2a", 0.1118, 0.4155, 0.9554], ["O", "2a", 0.1348, 0.6399, 0.0662], ["O", "2a", 0.1286, 0.9262, 0.8119], ["O", "2a", 0.1431, 0.3902, 0.4236], ["O", "2a", 0.4308, 0.0596, 0.5683], ["O", "2a", 0.447, 0.8631, 0.3742], ["O", "2a", 0.4455, 0.0708, 0.0427], ["O", "2a", 0.4497, 0.2494, 0.1895], ["O", "2a", 0.5008, 0.6879, 0.2311]], "relaxed_in": "r²SCAN", "starting_structure": "a calculated one from the Materials Project"}, "values": {"band_gap_eV": 1.15, "gap_type": "indirect", "valence_top_at": "zone-boundary point k = (0.5, 0, 0.5)", "conduction_bottom_at": "Γ", "least_direct_gap_eV": 1.31, "least_direct_gap_at": "Γ", "band_gap_with_spin_orbit_eV": 1.13}, "ground_state": {"method": "r²SCAN", "program": "dft", "energy_above_hull_meV_per_atom": 17, "band_gap_eV": 0.28, "magnetic_order": "none"}, "notes_on_the_results": {"notes": ["The gap with spin–orbit coupling is HSE06's, less the 0.02 eV that the coupling takes from the gap in r²SCAN on this structure."]}, "run_times": {"this_property": ["HSE06 single point with band energies (60 atoms, 6 k-points, bands at 6 k-points): 53 s on 32 vCPUs (AMD EPYC).", "r²SCAN+SOC single point with band energies (60 atoms, 20 k-points, with a search for the band edges over many further k-points): 15 min on 16 vCPUs (AMD EPYC).", "Together these used 4.4 vCPU-hours.", "Of these, the runs added for a study of the band edges with spin–orbit coupling (methods run: r²SCAN+SOC) used 3.9 vCPU-hours.", "A calculation may also rest on runs that weren't added for it."]}}